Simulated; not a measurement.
{"property": "capture of carriers at a defect's level", "host": "wurtzite GaN", "formula": "GaN", "space_group": "P6_3mc", "defect": "As on a site of N next to an interstitial F", "symbol": "As_N–F_i", "level": "(0/-1)", "series": ["Capture at the levels of As_N–F_i in wurtzite GaN", "Capture at the (0/-1) level of As_N in wurtzite GaN, alone and with a neighbouring defect", "Capture at the (0/-1) level of F_i in wurtzite GaN, alone and with a neighbouring defect"], "method": "Every value is calculated by DFT, and not measured, in our plane-wave PAW DFT code. Each is under its method's name: the screened hybrid HSE06; DD-r²SCAN, which is r²SCAN with a share of 1/ε∞ = 0.184 of unscreened exact exchange; the middle-range hybrid HISS; or plain r²SCAN, whose gap is too narrow. The cell has 156 sites, on r²SCAN's lattice, with one mean-value k-point and smooth cutoffs centred on 510 eV (HSE06 and HISS) and 570 eV (DD-r²SCAN and r²SCAN). Each charge's start came from a search of many sites, shapes and spins in r²SCAN and HSE06, on an earlier build. HSE06 relaxed those starts. To find two states that a downhill path joins, one charge's structure is then given the other charge and relaxed. Each method relaxed both states at those spins, and followed each along the line through the minima, with closed shells kept unpolarised. Lower electronic states were searched for at both minima's structures, and not at the other points. The points take a looser SCF tolerance than the default, which moved a test's energy by under 0.2 meV. Where the carrier leaves its orbital on the defect, the difference of the two curves is extended as a straight line. Levels have Kumagai and Oba's correction (Phys. Rev. B 89, 195205), and count from that method's own band edges. The ions beyond the cell are added, as a second vibration that a point charge displaces, to the relaxation energies, Huang–Rhys factors, light, barriers and cross-sections. Cross-sections follow Alkauskas, Yan and Van de Walle (Phys. Rev. B 90, 075202), on each method's anharmonic curves. All take HSE06's electron–phonon coupling with the bands within 26 meV of the edge, uncorrected for the cell's charge, and a point charge's Sommerfeld factor at HSE06's harmonic mean mass. That analysis is by our own code. There is no spin–orbit coupling, dispersion term, vibrational entropy or narrowing of the gap by vibrations.", "lab_check": {"result": "This kind missed most of the marks that were set before it was compared with measurements. Only its levels passed. The figures are HSE06's, mostly for Si, Ge and GaN, and no gate oxide or silicon nitride was checked.", "levels": "Passed in HSE06 and DD-r²SCAN, and missed in the other two. 55 of 57 were found, and missed by 0.13 eV on average (10% of the gap), and by up to 0.67. DD-r²SCAN's missed by 0.13, HISS's by 0.18 and r²SCAN's by 0.28. Differences within a host missed by 0.14 eV, which is 90% of their mean size, though those over 0.2 eV had the right sign in 93% of pairs. The only three in oxides (Ga₂O₃ and ZnO) were all about 0.4 eV too shallow (34 to 71% of their depth). HSE06's gaps of GaN and AlN are 8% too narrow, and the other hybrids' 5 to 16% too wide. Oxides' gaps may be further off.", "relaxation_energies": "Missed. 20 were too large by 0.17 eV on average (53% of the measured mean), as an offset and not a factor, and the other hybrids' were larger still. In GaN about 0.07 eV of that comes from how the measured ones are defined. Changes within a host were good to 28%, and those over 0.1 eV had the right sign in 96% of pairs. Ten phonon energies were 37% too low, largely as they leave out the ions beyond the cell.", "light": "Missed. All 16 energies were too low, by 0.45 eV on average (17%; DD-r²SCAN's missed by 12% and HISS's by 11%) and by up to 1.3 in ZnO, though changes over 0.2 eV within a host all had the right sign. Ten widths in GaN were within 11% on average, but their order was unreliable.", "cross_sections": "Missed badly. 30 of 44 got a value. The 16 that release under three times their relaxation energy were off by a median factor of 10, and by up to 10⁵. The other 14 were off by a median factor of about 6,000, and by up to 10¹⁰ or more, nearly all too low, as were all 7 at attractive centres.", "barriers": "Missed. The cross-sections' own had a value for only 11, which missed by 0.02 eV on average, or as much as their size. Of the 16 classical barriers on the curves, 8 were under 0.1 eV, and the rest were 0.12 to 2.3 eV. So a high barrier or a small cross-section here doesn't show that the real capture is slow."}, "known_error": "A random sample, of 69 levels of 25 defects, was repeated in HSE06 in a cell about twice as large, at one k-point. In gaps over 2 eV the levels moved by 0.3% of the gap on average, the relaxation energies by 1.5% of their mean and the barriers by 5% of theirs. In narrower gaps those were 1.3%, 7% and 27%, the last mostly in a few cases. Cross-sections typically moved under twofold, but at worst by over 10⁵ (in Ge). By the later, fuller set of those repeats, about one in nine distances between the minima, and one in seven Huang–Rhys factors, moved by 10% or more. Searching 26 crossings in all coordinates changed their barriers by about 20% of their mean, and lowered 5 by over 0.1 eV. In a small cell, VASP's HSE06 repeated 172 sums of the two relaxation energies to 0.3% of their mean in the wider gaps, and to 0.5% in the narrower. In one more it ended in another electronic state, and was 55% higher. A barrier that rests on an extended curve is rough. Searching 61 defects again, with three times the random moves, found a lower state at 7 of their 183 stable charges (4%).", "definitions": "Q is the mass-weighted distance along the straight line from the higher charge's minimum (x = 0) to the lower's (x = 1). A charge's relaxation energy is its energy at the other's structure above its own minimum. Its phonon energy is from the cell's curvature along Q about that minimum, and its Huang–Rhys factor counts the phonons in its relaxation. A barrier on the curves is the least classical energy at which the two states meet, with the carrier at its band's edge. Tunnelling or a crossing off the line can make a real activation energy far lower, and a repulsive centre's field adds to it. Marcus's is (released − λ)²/4λ, for the mean relaxation energy λ, where the two are within twofold. A capture is inverted if it releases more than the final charge's relaxation energy. Light's energies are vertical ones, between the level and that band's edge. They're given where they lie in the gap and both charges keep the carrier on the defect, and don't show that it glows. A width is at half height, for a Gaussian. It takes one vibration along the line for all those in the cell, and so is narrower than they would give wherever soft and stiff ones both take part. A cross-section is for direct capture by many phonons alone, into one final structure, and is the coefficient over √(3kT/m), with the density-of-states mass. It leaves out capture through excited or hydrogen-like states, other vibrations, Auger capture and light, so a real one can be far larger. The carrier is taken to be in its band, though many oxides trap holes by themselves. A host's atom between the sites, with an empty site beside it, has sometimes just swung aside by about 1 Å, with its bonds whole. A small v is a vacancy.", "notes_with_values_in_HSE06_unless_they_name_another_method": ["Some of these results are doubtful; see the notes after them."], "band_gap_eV": {"HSE06": 3.21, "DD-r²SCAN": 3.69, "HISS": 4.06, "r²SCAN": 2.36}, "level_above_valence_band_eV": {"HSE06": 1.45, "DD-r²SCAN": 1.63, "HISS": 1.72, "r²SCAN": 0.97}, "distance_between_the_minima_u½Å": {"HSE06": 1.99, "DD-r²SCAN": 1.99, "HISS": 2.02, "r²SCAN": 1.87}, "longest_move_of_an_atom_Å": {"HSE06": 0.18, "DD-r²SCAN": 0.18, "HISS": 0.19, "r²SCAN": 0.16}, "part_of_each_relaxation_energy_from_ions_beyond_the_cell_eV": 0.14, "states": [{"charge": 0, "net_spin_μB": 1, "structure_in_HSE06": "One F lies between the sites, with 4 Ga at 2.04 to 2.62 Å, 1 As at 2.15 Å and 5 N at 2.37 to 2.48 Å. One As lies on a 4-fold site of N, with 1 F at 2.15 Å and 4 Ga at 2.30 to 2.40 Å. Those two atoms are 2.15 Å apart.", "relaxation_energy_eV": {"HSE06": 0.69, "DD-r²SCAN": 0.7, "HISS": 0.78, "r²SCAN": 0.56}, "phonon_energy_meV": {"HSE06": 35, "DD-r²SCAN": 35, "HISS": 37, "r²SCAN": 33}, "Huang_Rhys_factor": {"HSE06": 17.0, "DD-r²SCAN": 17.0, "HISS": 19.0, "r²SCAN": 14.0}}, {"charge": -1, "net_spin_μB": 0, "structure_in_HSE06": "One F lies between the sites, with 3 Ga at 1.94 to 2.16 Å, 5 N at 2.35 to 2.48 Å and 1 As at 2.40 Å. Those two atoms are 2.40 Å apart.", "relaxation_energy_eV": {"HSE06": 0.85, "DD-r²SCAN": 0.86, "HISS": 0.95, "r²SCAN": 0.74}, "phonon_energy_meV": {"HSE06": 39, "DD-r²SCAN": 39, "HISS": 41, "r²SCAN": 38}, "Huang_Rhys_factor": {"HSE06": 20.0, "DD-r²SCAN": 20.0, "HISS": 21.0, "r²SCAN": 17.0}}], "electron_capture": {"reaction": "As_N–F_i(0) + e⁻ → As_N–F_i(-1)", "centre": "neutral", "energy_released_eV": {"HSE06": 1.76, "DD-r²SCAN": 2.06, "HISS": 2.33, "r²SCAN": 1.39}, "Marcus's_barrier_eV": {"HSE06": 0.32, "DD-r²SCAN": 0.53, "HISS": 0.62, "r²SCAN": 0.21}, "emitted_light_eV": {"HSE06": 0.92, "DD-r²SCAN": 1.2, "HISS": 1.38, "r²SCAN": 0.66}, "its_width_at_0_K_eV": {"HSE06": 0.49, "DD-r²SCAN": 0.49, "HISS": 0.52, "r²SCAN": 0.46}, "absorbed_light_that_frees_the_carrier_eV": {"HSE06": 2.45, "DD-r²SCAN": 2.76, "HISS": 3.12, "r²SCAN": 1.95}, "direct_multiphonon_cross_section_at_300_K_cm²": {"HSE06": 3e-18, "DD-r²SCAN": 1.3e-19, "HISS": 2e-20, "r²SCAN": 2.5e-17}, "its_range_among_the_hybrids_in_decades": 2.2, "in_HSE06": {"coupling_eV_per_u½Å": 0.01, "coupling_taken_at": "As_N–F_i(-1)", "Sommerfeld_factor_at_300_K": 1.0, "coefficient_at_300_K_cm³_per_s": 7.8e-11, "cross_section_cm²": {"150 K": 1.1e-18, "450 K": 7.4e-18}, "its_activation_energy_near_300_K_eV": 0.05}}, "hole_capture": {"reaction": "As_N–F_i(-1) + h⁺ → As_N–F_i(0)", "centre": "attractive", "energy_released_eV": {"HSE06": 1.45, "DD-r²SCAN": 1.63, "HISS": 1.72, "r²SCAN": 0.97}, "barrier_rests_on_an_extended_curve_in": "HSE06, DD-r²SCAN, HISS and r²SCAN", "Marcus's_barrier_eV": {"HSE06": 0.15, "DD-r²SCAN": 0.23, "HISS": 0.21, "r²SCAN": 0.04}, "emitted_light_eV": {"HSE06": 0.76, "DD-r²SCAN": 0.93, "HISS": 0.94, "r²SCAN": 0.41}, "its_width_at_0_K_eV": {"HSE06": 0.4, "DD-r²SCAN": 0.4, "HISS": 0.42}, "absorbed_light_that_frees_the_carrier_eV": {"HSE06": 2.3, "DD-r²SCAN": 2.49, "HISS": 2.67, "r²SCAN": 1.71}, "doubts_on_the_cross_section": "An attractive centre often captures much faster through its hydrogen-like states. A value over 3.2e-14 cm² passes what s-wave scattering allows at 300 K, so it only shows that the capture is very fast.", "direct_multiphonon_cross_section_at_300_K_cm²": {"HSE06": 9.5e-16, "DD-r²SCAN": 6e-17, "HISS": 1.4e-16, "r²SCAN": 4.7e-14}, "its_range_among_the_hybrids_in_decades": 1.2, "in_HSE06": {"coupling_eV_per_u½Å": 0.051, "coupling_taken_at": "As_N–F_i(0)", "Sommerfeld_factor_at_300_K": 12.0, "coefficient_at_300_K_cm³_per_s": 9.5e-09, "cross_section_cm²": {"150 K": 8.7e-16, "450 K": 1.5e-15}, "its_activation_energy_near_300_K_eV": 0.02}}, "agreement_between_methods": {"the_level_lies": {"in the gap's lower half": "HSE06, DD-r²SCAN, HISS and r²SCAN"}, "the_lower_barrier_on_the_curves_is": {"the electron's": "HSE06 and DD-r²SCAN", "neither, within 0.05 eV or both too high": "HISS and r²SCAN"}, "the_electron's_capture_is": {"inverted": "HSE06, DD-r²SCAN, HISS and r²SCAN"}, "the_hole's_capture_is": {"inverted": "HSE06, DD-r²SCAN, HISS and r²SCAN"}, "range_of_λ_among_the_hybrids_as_percent_of_its_mean": 12}, "atoms_in_HSE06": {"orbital_that_takes_the_carrier": "By Löwdin's projections at x = 0.5 and one k-point, which can make like atoms differ, it has 38% on As1 (mostly p), 10% on Ga6 (mostly p), 9% on F1 (mostly p) and 9% on N6 (mostly p), and 5% on the half of the atoms that is furthest from the defect.", "columns": "atom | place at x = 0, in Å from the defect's middle | move to x = 1, in Å | moments at x = 0 and 1, in μB | Bader charges likewise", "nearest_atoms": ["F1 | 0.78 -0.45 -0.59 | 0.14 -0.08 -0.07 | 0.12 0.00 | -0.82 -0.86", "As1 | -0.78 0.45 0.59 | -0.07 0.04 0.00 | 0.36 0.00 | -0.66 -0.96", "Ga1 | 0.85 -2.32 -1.40 | 0.03 0.00 -0.01 | 0.00 0.00 | 1.76 1.77", "Ga2 | 2.44 0.42 -1.40 | 0.01 -0.03 -0.01 | 0.00 0.00 | 1.76 1.77", "Ga3 | -0.74 0.43 -1.81 | 0.03 -0.02 0.11 | 0.06 0.00 | 1.60 1.56", "Ga4 | -0.73 -1.73 1.31 | 0.01 0.05 -0.04 | 0.01 0.00 | 1.50 1.48", "Ga5 | 1.14 1.48 1.31 | -0.04 -0.04 -0.04 | 0.01 0.00 | 1.50 1.48", "Ga6 | -2.69 1.54 1.30 | 0.04 -0.02 0.04 | 0.12 0.00 | 1.49 1.46", "N1 | 0.90 -2.50 0.60 | 0.00 -0.02 0.01 | 0.01 0.00 | -1.65 -1.66", "N2 | 2.62 0.46 0.61 | 0.02 0.01 0.00 | 0.01 0.00 | -1.65 -1.65", "N3 | 0.90 1.42 -2.17 | 0.01 -0.01 -0.01 | 0.02 0.00 | -1.67 -1.68", "N4 | -0.78 -1.49 -2.18 | 0.01 -0.01 0.00 | 0.02 0.00 | -1.67 -1.68", "N5 | 2.49 -1.44 -2.08 | 0.06 -0.03 -0.05 | 0.01 0.00 | -1.68 -1.69", "N6 | -2.36 1.35 3.19 | -0.04 0.02 0.07 | 0.09 0.00 | -1.65 -1.69", "N7 | -2.37 3.26 0.54 | -0.02 0.01 0.01 | 0.03 0.00 | -1.67 -1.68", "N8 | -2.39 1.38 -2.15 | 0.01 -0.01 0.01 | 0.01 0.00 | -1.68 -1.68"]}, "curves_in_HSE06": {"columns": "x | Q in u½Å | the cell's energy in eV above its own minimum, of As_N–F_i(0) | of As_N–F_i(-1). Brackets mark a point that the curve leaves out, as one charge's electrons are changing their state there or before it, and a dash one that wasn't obtained.", "points": ["-1.99 | -3.96 | 2.614 | (5.231)", "-1.49 | -2.97 | 1.416 | (4.030)", "-1.00 | -1.98 | 0.612 | 2.734", "-0.50 | -0.99 | 0.147 | 1.563", "0.00 | 0.00 | 0.000 | 0.704", "0.25 | 0.50 | 0.036 | 0.397", "0.50 | 0.99 | 0.141 | 0.177", "0.75 | 1.49 | 0.312 | 0.044", "1.00 | 1.99 | 0.546 | 0.000", "1.44 | 2.87 | 1.096 | 0.141", "1.92 | 3.81 | (1.739) | 0.601", "2.40 | 4.76 | – | 1.402", "2.90 | 5.76 | – | 2.602"]}, "host_crystal": {"primitive_cell_Å": ["3.1839 0.0000 0.0000", "-1.5920 2.7574 0.0000", "0.0000 0.0000 5.1846"], "supercell_matrix": [[3, -1, 1], [-2, -3, 2], [1, -2, -2]], "nearest_image_Å": 12.6, "means_over_directions_in_r²SCAN": {"optical_permittivity": 5.43, "static_permittivity": 9.95, "mean_longitudinal_optical_phonon_meV": 91}, "masses_of_one_band_and_valley_in_HSE06": {"electron": {"density_of_states": 0.2, "harmonic_mean": 0.2}, "hole": {"density_of_states": 1.4, "harmonic_mean": 0.51}}}, "notes_on_the_results": {"notes_with_values_in_HSE06_unless_they_name_another_method": ["As_N–F_i(0) is never the lowest charge (a negative U), by at least 0.11 eV: +1 and -1 are equal at 1.53 eV from the valence band's edge.", "This As_N–F_i(-1) lies 0.03 eV above the lowest that was found at that charge. The level between the two charges' lowest states is at 1.42 eV from the valence band's edge."]}, "run_times": ["HSE06 relaxation and search for lower electronic states in our DFT code, 3 runs (157 atoms): 20 to 32 s each on one H100.", "HSE06 in our DFT code: both charges' relaxations, the points of both curves, and the searches for lower electronic states (157 atoms): 178 s on one H100.", "HSE06 relaxation of the perfect supercell, and band edges in the primitive cell, in our DFT code (156 atoms): 16 s on one H200.", "HSE06 electron–phonon couplings with the band edges in our DFT code (157 atoms): 138 s on one H100.", "DD-r²SCAN in our DFT code: both charges' relaxations, the points of both curves, and the searches for lower electronic states (157 atoms): 250 s on one H100.", "DD-r²SCAN relaxation of the perfect supercell, and band edges in the primitive cell, in our DFT code (156 atoms): 23 s on one H200.", "HISS in our DFT code: both charges' relaxations, the points of both curves, and the searches for lower electronic states (157 atoms): 273 s on one H100.", "HISS relaxation of the perfect supercell, and band edges in the primitive cell, in our DFT code (156 atoms): 27 s on one H200.", "r²SCAN in our DFT code: both charges' relaxations, the points of both curves, and the searches for lower electronic states (157 atoms): 803 s on 32 vCPUs (AMD EPYC 9755).", "r²SCAN relaxation of the perfect supercell, and band edges in the primitive cell, in our DFT code (156 atoms): 24 s on 32 vCPUs (AMD EPYC)."]}